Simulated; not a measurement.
{"formula": "Cu2CoGeSe4", "space_group": "I-4", "property": "band gap", "method": {"name": "HSE06, without phonons or spin–orbit coupling", "program": "dft", "known_error": "In our tests on 44 magnetic insulators of 3d metals, HSE06 missed the measured gap, mostly an edge of absorption, by 0.7 eV on average, and was usually too wide."}, "notes": ["Whether the gap is direct is judged in the zone of the magnetic cell, which is twice as large as the crystal's primitive cell and folds its bands.", "HSE06 can open a false gap in a magnetic chalcogenide, pnictide or intermetallic compound of V, Cr, Fe, Co or Ni that is really a metal, or make a real gap far too wide: in one of our tests three times the measured one.", "The remaining notes are on the crystal's structure and ground state.", "r²SCAN can choose the wrong magnetic order, or give one to a crystal that really has none."], "values": {"band_gap_eV": 1.29, "gap_type": "indirect", "least_direct_gap_eV": 1.46}, "structure": {"cell": {"a": 5.55, "c": 11.062}, "sites": [["Cu", "2a", 0, 0, 0], ["Cu", "2c", 0, 0.5, 0.25], ["Co", "2b", 0, 0, 0.5], ["Ge", "2d", 0, 0.5, 0.75], ["Se", "8g", 0.2492, 0.2502, 0.3769]], "relaxed_in": "r²SCAN", "starting_structure": "a calculated one from the Materials Project"}, "ground_state": {"method": "r²SCAN", "program": "dft", "energy_above_hull_meV_per_atom": 2, "band_gap_eV": 0.5, "magnetic_order": "antiferromagnetic"}, "run_times": {"this_property": ["HSE06 single point with band energies (16 atoms, 24 k-points, bands at 6 k-points, spin-polarised): 86 s on 16 vCPUs (AMD EPYC)."]}}